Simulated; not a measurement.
{"series": "Ions by the loss of CO from Ru(cod)(CO)ₙ, in the gas", "what_changes": "the number of CO ligands, n", "about": "These values are gathered from the members' own records, and the series may have further members that aren't given here. A pair of members is compared in the methods that have both. The methods disagree on it if two put it in opposite orders, each by more than any stated margin, and it's otherwise too close to tell if one is within that margin. Signs are counted likewise. A percentage is null where the mean size is within the margin. Agreement between methods doesn't show that they're right.", "quantities": [{"quantity": "the threshold at 0 K of dissociative ionisation, in eV", "methods_and_checks": ["A threshold is the least energy that an electron has to bring for the parts at rest, with no barrier or resonance calculated, and a negative one means that the step gives out energy. Single points in PySCF, in a triple-zeta basis with diffuse functions (quadruple zeta for CCSD(T)), on ωB97X-D3(BJ) structures, with a shared spin–orbit shift and, unless the value is vertical, zero-point energy. A member may never have been made. Each ion has the lowest form that any start reached. Other isomers weren't searched for, and may lie lower. The check that follows covers only the members that are marked as within it. On 16 measured thresholds of dissociative ionisation (of halomethanes, three hydrides and three carbonyls), ωB97M-V is off by a mean of 0.25 eV (2.1%), which passes the limit of 3% that was set beforehand, as do its trends."], "members": [{"member": "e⁻ + Ru(cod)(CO) → Ru(cod)⁺ + CO + 2 e⁻", "note": "ωB97M-V lies 0.32 eV outside the other functionals' range for this value, so the main value is unsure. In smaller compounds of transition metals where it did so, CCSD(T) usually lay towards the others.", "ωB97M-V": 7.58, "PBE0-D3(BJ)": 7.9, "r²SCAN-D4": 8.14, "B2GP-PLYP-D3(BJ)": 8.26}, {"member": "e⁻ + Ru(cod)(CO)2 → Ru(cod)(CO)⁺ + CO + 2 e⁻", "note": "ωB97M-V lies 0.30 eV outside the other functionals' range for this value, so the main value is unsure. In smaller compounds of transition metals where it did so, CCSD(T) usually lay towards the others.", "ωB97M-V": 7.78, "PBE0-D3(BJ)": 8.08, "r²SCAN-D4": 8.37, "B2GP-PLYP-D3(BJ)": 8.49}, {"member": "e⁻ + Ru(cod)(CO)3 → Ru(cod)(CO)2⁺ + CO + 2 e⁻", "ωB97M-V": 7.59, "PBE0-D3(BJ)": 7.87, "r²SCAN-D4": 8.08, "B2GP-PLYP-D3(BJ)": 8.25}], "agreement": {"margin": 0.05, "all methods": {"on_each_member's_sign": {"agree": 3, "disagree": 0}, "on_each_pair's_order": {"agree": 2, "disagree": 0, "too_close_to_tell": 1}}, "PBE0-D3(BJ) against ωB97M-V": {"on_each_member's_sign": {"agree": 3, "disagree": 0}, "on_each_pair's_order": {"agree": 2, "disagree": 0, "too_close_to_tell": 1}, "mean_difference": 0.3, "mean_absolute_difference_as_percent_of_the_mean_size": 3.9, "mean_absolute_difference_in_changes_between_members_as_percent_of_their_mean_size": 20.0}, "r²SCAN-D4 against ωB97M-V": {"on_each_member's_sign": {"agree": 3, "disagree": 0}, "on_each_pair's_order": {"agree": 2, "disagree": 0, "too_close_to_tell": 1}, "mean_difference": 0.547, "mean_absolute_difference_as_percent_of_the_mean_size": 7.1, "mean_absolute_difference_in_changes_between_members_as_percent_of_their_mean_size": 50.0}, "B2GP-PLYP-D3(BJ) against ωB97M-V": {"on_each_member's_sign": {"agree": 3, "disagree": 0}, "on_each_pair's_order": {"agree": 2, "disagree": 0, "too_close_to_tell": 1}, "mean_difference": 0.683, "mean_absolute_difference_as_percent_of_the_mean_size": 8.9, "mean_absolute_difference_in_changes_between_members_as_percent_of_their_mean_size": 25.0}}}, {"quantity": "the threshold at 0 K of dissociative attachment, with the electron on what remains, in eV", "methods_and_checks": ["A threshold is the least energy that an electron has to bring for the parts at rest, with no barrier or resonance calculated, and a negative one means that the step gives out energy. Single points in PySCF, in a triple-zeta basis with diffuse functions (quadruple zeta for CCSD(T)), on ωB97X-D3(BJ) structures, with a shared spin–orbit shift and, unless the value is vertical, zero-point energy. A member may never have been made. Each ion has the lowest form that any start reached. Other isomers weren't searched for, and may lie lower. Thresholds of attachment aren't checked against measurements."], "members": [{"member": "e⁻ + Ru(cod)(CO) → Ru(cod)⁻ + CO", "ωB97M-V": 1.47, "PBE0-D3(BJ)": 1.7, "r²SCAN-D4": 1.87, "B2GP-PLYP-D3(BJ)": 1.81}, {"member": "e⁻ + Ru(cod)(CO)2 → Ru(cod)(CO)⁻ + CO", "ωB97M-V": 0.87, "PBE0-D3(BJ)": 1.0, "r²SCAN-D4": 1.07, "B2GP-PLYP-D3(BJ)": 0.99}, {"member": "e⁻ + Ru(cod)(CO)3 → Ru(cod)(CO)2⁻ + CO", "ωB97M-V": 0.32, "PBE0-D3(BJ)": 0.37, "r²SCAN-D4": 0.3, "B2GP-PLYP-D3(BJ)": 0.36}], "agreement": {"margin": 0.05, "all methods": {"on_each_member's_sign": {"agree": 3, "disagree": 0}, "on_each_pair's_order": {"agree": 3, "disagree": 0}}, "PBE0-D3(BJ) against ωB97M-V": {"on_each_member's_sign": {"agree": 3, "disagree": 0}, "on_each_pair's_order": {"agree": 3, "disagree": 0}, "mean_difference": 0.137, "mean_absolute_difference_as_percent_of_the_mean_size": 15.4, "mean_absolute_difference_in_changes_between_members_as_percent_of_their_mean_size": 15.7}, "r²SCAN-D4 against ωB97M-V": {"on_each_member's_sign": {"agree": 3, "disagree": 0}, "on_each_pair's_order": {"agree": 3, "disagree": 0}, "mean_difference": 0.193, "mean_absolute_difference_as_percent_of_the_mean_size": 23.3, "mean_absolute_difference_in_changes_between_members_as_percent_of_their_mean_size": 36.5}, "B2GP-PLYP-D3(BJ) against ωB97M-V": {"on_each_member's_sign": {"agree": 3, "disagree": 0}, "on_each_pair's_order": {"agree": 3, "disagree": 0}, "mean_difference": 0.167, "mean_absolute_difference_as_percent_of_the_mean_size": 18.8, "mean_absolute_difference_in_changes_between_members_as_percent_of_their_mean_size": 26.1}}}]}